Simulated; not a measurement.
{"formula": "Cs", "space_group": "Fm-3m", "property": "sound speeds, the Debye temperature, and rough estimates of the thermal conductivity", "method": {"name": "Christoffel's equation for sound, starting from the crystal as relaxed in PBEsol", "program": "dft", "run_in": "PBEsol", "by_quantity": ["Debye temperature, longitudinal speed of sound, transverse speed of sound: PBEsol, from the elastic constants"], "in_general": "The elastic constants, from strained cells in the ground state's own method, give the speeds and the Debye temperature. Cahill's model gives the conductivity of a glass, and Slack's formula a rough one for the crystal, with no scattering calculated and the anharmonicity guessed from Poisson's ratio. In our test on 51 measured crystals, with r²SCAN's elastic constants, Slack's was typically off by a factor of 2.6, either way. The ground state's own program gives the stresses. Our own scripts fit the elastic constants to them, and apply the published formulas."}, "values": {"longitudinal_sound_speed_of_a_polycrystal_in_km/s": 1.23, "shear_sound_speed_of_a_polycrystal_in_km/s": 0.6, "Debye_mean_of_the_sound_speeds_in_km/s": 0.64, "highest_sound_speed_in_any_direction_in_km/s": 1.41, "lowest_sound_speed_in_any_direction_in_km/s": 0.35, "acoustic_impedance_of_a_polycrystal_in_MRayl": 2.5, "Debye_temperature_from_the_elastic_constants_in_K": 40, "least_lattice_thermal_conductivity_at_300_K_by_Cahill's_model_in_W/(m_K)": 0.06, "lattice_thermal_conductivity_at_300_K_by_Slack's_formula_in_W/(m_K)": null}, "structure": {"cell": {"a": 7.584}, "sites": [["Cs", "4a", 0, 0, 0]], "relaxed_in": "PBEsol", "starting_structure": "a calculated one from the Materials Project"}, "notes_on_the_results": {"notes": ["Sound, from the elastic constants by the DFT code's PBEsol: in a polycrystal 1.23 km/s lengthwise and 0.60 in shear, from a bulk modulus of 2.1 GPa, a shear modulus of 0.7 GPa and a density of 2.02 g/cm³. Its acoustic impedance is 2.5 MRayl.", "The three waves' speeds in km/s are 1.09, 0.85 and 0.85 along a. Over all directions they range from 0.35 to 1.41.", "Debye temperature: 40 K, from a mean speed of 0.64 km/s, which is over the single crystal's directions and weights the slowest waves most.", "Cahill's model gives 0.06 W/(m K) at 300 K for the conductivity that its lattice would have as a glass, which is roughly the least that it could have.", "In PBEsol it is a metal, whose electrons carry and scatter heat, so Slack's estimate is left out."]}, "run_times": {"this_calculation": ["PBEsol relaxation in a fixed cell for the elastic constants, 2 runs (1 atom, 15×15×15 k-mesh, 1 step): 6 s each on 4 vCPUs (AMD EPYC)."]}}